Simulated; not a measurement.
{"formula": "YbAlB4", "space_group": "Pbam", "property": "plasma frequency and Fermi velocity", "method": {"name": "r²SCAN", "program": "The DFT code and BoltzTraP2 26.3.1", "known_error": "In our tests on 28 metals, its plasma frequencies missed the measured ones by 13% in the median and were mostly too high, most of all in the magnets Fe and FeSn, at 1.7 and 2.6 times the measured."}, "notes": ["BoltzTraP2 interpolated the bands from 161 irreducible k-points. The sums over the Fermi surface are at 300 K, without spin–orbit coupling. The plasma frequency is Drude's, unscreened. All electrons are taken to have one mean free path λ, which isn't calculated. Correlations that make electrons heavier are left out.", "The remaining notes are on the crystal's structure and ground state.", "r²SCAN binds trivalent Yb too weakly, by about 0.6 eV for each Yb atom beyond its usual error, and divalent YbCl₂ by 0.4, in our tests against measurement. It also puts Yb's filled 4f levels too high, which narrows the gap of a compound of divalent Yb or closes it."], "values": {"plasma_frequency_eV": 3.01, "rms_fermi_velocity_1e5_m_per_s": 3.37, "resistivity_times_mean_free_path_1e-16_ohm_m2": 21.1, "lowest_plasma_frequency_eV": 2.13, "highest_plasma_frequency_eV": 4.25, "resistivity_times_mean_free_path_along_best_axis_1e-16_ohm_m2": 11.5, "resistivity_times_mean_free_path_along_worst_axis_1e-16_ohm_m2": 36.4}, "structure": {"cell": {"a": 5.944, "b": 11.509, "c": 3.472}, "sites": [["Yb", "4g", 0.129, 0.1504, 0], ["Al", "4g", 0.1399, 0.409, 0], ["B", "4h", 0.0263, 0.6931, 0.5], ["B", "4h", 0.1143, 0.5472, 0.5], ["B", "4h", 0.1327, 0.9692, 0.5], ["B", "4h", 0.2085, 0.8122, 0.5]], "relaxed_in": "r²SCAN", "starting_structure": "a measured one from the Crystallography Open Database"}, "ground_state": {"method": "r²SCAN", "program": "dft", "energy_above_hull_meV_per_atom": 0, "magnetic_order": "none"}, "notes_on_the_results": {"notes": ["The plasma frequency is 4.25 eV along c, 2.16 along a and 2.13 along b, with a root mean square of 3.01. On their own k-mesh, these sums have 0.30 states per eV and atom at the Fermi level.", "The resistivity times λ is 11.5 × 10⁻¹⁶ Ω m² along c, 35.2 along a and 36.4 along b, with a harmonic mean of 21.1.", "The remaining notes are on the crystal's structure and ground state.", "Spin–orbit coupling takes the ground state's density of states at the Fermi level from 0.31 to 0.46 per eV per atom."]}, "run_times": {"this_property": ["r²SCAN single point with band energies, 3 runs (24 atoms, 210 k-points): from 11 s (bands at 66 k-points) to 22 s (bands at 320 k-points) on 16 vCPUs (AMD EPYC), summing to 46 s.", "BoltzTraP2, band interpolation and Boltzmann transport, 2 runs (24 atoms): 9 s (25 bands, 66 irreducible k-points) and 10 s (26 bands, 161 irreducible k-points) on 4 vCPUs (AMD EPYC).", "Together these used 14 vCPU-minutes."]}}